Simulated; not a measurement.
{"material": "amorphous SiO₂/largely crystalline HfO₂ with an oxide layer of 50% Pb and 50% Ti", "family": "dipole layers between amorphous silica and largely crystalline hafnia", "design": {"dopant": "Ti", "codopant": "Pb", "share": 50}, "added_cations_1e14_per_cm2": {"Pb": 3.63, "Ti": 3.63}, "method": "Learned potentials made this structure. NEP89 quenched the two films, and PET-MAD relaxed them, and then, with every mass set to 25 u, melted the middle of the stack at 5000 K, held it at 3200 K for 4.5 ps, cooled it to 1400 K in 9 ps and then to 100 K, and relaxed it. r²SCAN at 500 eV (PAW, Γ point, dipole correction) then relaxed it for up to 12 steps, towards 0.12 eV/Å. Atoms tagged 0 stayed where the potentials put them, and those tagged 2 moved as one body. The undoped stacks' and crystalline oxides' values were calculated beforehand in the DFT code, with the same PAW files. A threshold shift is the vacuum step of a blank, which is the same stack with a layer of HfO₂, less this stack's.", "check_against_measurements": "This method missed its check: for six elements, differences between mean shifts were 0.32 V off, where 0.25 was allowed and predicting no change gives 0.44. That supports a large change's direction, and not its size. The other quantities are unchecked. No measured shift was compared for Pb. Measured with Ti alone, in other stacks: about +0.25 V for 1 nm of its oxide (Maeng et al., Applied Physics Letters 96, 082905, 2010).", "limits": "There is no silicon channel, gate metal or fixed charge, and the layer was put at the interface by hand. The potentials have no explicit long-range electrostatics. PET-MAD's energies favour large dipoles more than r²SCAN's do, so it probably exaggerates differences between layers. The slab's free faces can set its gap. The melt's height is fixed by an assumed volume for each oxide, which the added thickness mostly repeats.", "note": "This is one small glass. Its step scatters from glass to glass by 0.6 to 1.2 V, depending on the layer, so only the mean of many is a prediction. A state's shares are as the DFT code divides it among the atoms, and another division would give other shares.", "zero_of_the_shifts": "The blank only adds HfO₂ to HfO₂, which should shift nothing, yet its vacuum step lies 0.26 ± 0.05 V from that of the stack with no layer, for an unknown cause. So the zero of these shifts is unsure by about that much, and those from the blank were mostly more negative than the measured ones.", "threshold_shift_of_all_cells_V": {"mean": -0.456, "standard_error": 0.061, "cells": 127, "mean_from_the_stack_with_no_layer": -0.196}, "r2SCAN": {"vacuum_step_hafnia_less_silica_eV": -1.427, "slab_gap_eV": 3.272, "highest_filled_state_shares": {"Si": 0.03, "O": 0.79, "Hf": 0.01, "Ti": 0.01, "Pb": 0.16}, "lowest_empty_state_shares": {"Si": 0.0, "O": 0.21, "Hf": 0.02, "Ti": 0.76, "Pb": 0.01}, "threshold_shift_V": -0.046, "largest_force_left_eV_per_angstrom": 0.066, "dopants": {"Pb": {"effective_coordination_number": 2.94, "oxygen_bond_angstrom": 2.295, "share_of_its_oxygens_on_Si": 0.36, "share_of_its_oxygens_on_Hf": 0.36}, "Ti": {"effective_coordination_number": 4.22, "oxygen_bond_angstrom": 1.857, "share_of_its_oxygens_on_Si": 0.23, "share_of_its_oxygens_on_Hf": 0.38}}, "Si_O_Si_bridges": 45, "oxygens_on_one_Si": 6, "O_O_bonds": 0}, "structure_from_the_learned_potentials": {"cell_angstrom": [10.5, 10.5, 29.0], "elements": "Si Si O O O O O Si O O Si O O O Si O O O Si O O Si Si O O O O Si O O O O Si O Si O Si O Si O O O O O Si O Si Si Si O O Si Si O O O O O O Si O O O O O Si O Si Si O Si O O O O Hf O Hf Hf Hf O O O O O O Hf Hf Hf O O O Hf Hf Hf O O O O O Hf O O O O Hf Hf O O Hf O Hf O O O Hf Hf O O O Hf Hf O O Hf O Hf Hf O Hf O Hf O O O O O O O O O O O O O Ti O O Ti Ti Pb O Ti O O O O Pb Pb O Pb O O O", "tags": "00011101010000001100100100011011000111101101111110000000010110110001011022212212211211211212211211212222111122221212121212111122212211111111222211111111111111111111", "positions_angstrom": [[7.484, 8.54, 6.065], [7.099, 0.85, 6.054], [1.597, 6.34, 5.723], [3.525, 0.236, 11.59], [8.011, 6.28, 11.61], [8.23, 8.896, 11.134], [4.735, 9.194, 8.732], [2.068, 10.022, 11.238], [6.748, 2.186, 5.188], [8.529, 1.096, 11.038], [2.865, 2.581, 6.19], [6.34, 3.605, 7.298], [8.898, 7.745, 6.112], [1.711, 3.65, 5.754], [1.023, 4.974, 6.365], [5.766, 0.5, 6.954], [2.245, 4.824, 12.544], [6.764, 5.822, 20.259], [5.43, 6.338, 5.829], [4.28, 2.982, 5.55], [6.111, 1.482, 12.027], [6.027, 9.98, 8.204], [9.657, 0.68, 7.884], [9.384, 4.987, 9.679], [5.428, 6.012, 7.444], [2.886, 7.628, 7.68], [1.308, 4.886, 7.967], [1.693, 4.477, 11.094], [1.13, 5.848, 10.397], [9.919, 5.189, 6.173], [6.764, 0.03, 9.529], [4.756, 7.654, 15.12], [6.574, 5.019, 8.081], [10.076, 2.051, 8.678], [5.82, 3.424, 5.757], [2.082, 1.654, 9.697], [7.678, 2.035, 12.09], [1.535, 7.652, 14.54], [0.554, 8.605, 13.562], [6.456, 7.503, 5.399], [4.607, 2.09, 10.035], [0.579, 3.247, 10.974], [7.07, 8.876, 7.614], [1.642, 9.073, 12.461], [8.058, 4.948, 10.649], [6.694, 4.909, 9.689], [8.337, 7.754, 12.303], [4.539, 1.521, 11.591], [8.21, 10.226, 10.22], [3.097, 2.569, 7.79], [2.08, 8.963, 5.594], [1.762, 10.338, 6.424], [2.645, 7.499, 6.075], [8.332, 1.097, 7.074], [2.472, 10.2, 7.868], [7.482, 9.965, 5.254], [10.321, 6.966, 8.124], [2.42, 8.958, 10.04], [4.007, 6.961, 5.386], [0.272, 5.67, 9.053], [0.66, 0.44, 11.033], [2.395, 1.121, 5.67], [9.313, 10.074, 9.02], [2.981, 4.082, 10.111], [0.201, 0.15, 6.754], [9.241, 6.435, 7.002], [7.943, 5.784, 7.694], [0.546, 1.839, 10.119], [3.154, 8.936, 8.602], [9.858, 7.674, 12.903], [3.257, 2.664, 9.359], [5.884, 4.93, 5.101], [5.599, 4.136, 21.882], [5.602, 7.637, 21.876], [8.127, 0.643, 22.076], [0.048, 7.669, 19.743], [8.124, 7.641, 22.073], [4.343, 0.636, 23.46], [5.383, 0.614, 19.71], [9.593, 4.139, 23.471], [2.873, 7.633, 22.066], [6.748, 0.725, 18.249], [3.954, 7.643, 18.21], [0.352, 0.649, 21.878], [4.007, 4.279, 18.161], [1.492, 5.825, 20.2], [4.344, 4.134, 23.465], [8.03, 2.38, 18.642], [2.736, 9.378, 18.577], [5.633, 2.388, 23.839], [9.216, 4.138, 18.155], [0.348, 4.137, 21.888], [9.593, 7.64, 23.46], [8.043, 5.876, 18.685], [0.151, 4.115, 19.736], [3.193, 2.382, 23.894], [1.458, 9.414, 20.21], [6.731, 4.129, 18.244], [0.384, 9.391, 23.822], [9.473, 2.393, 20.039], [1.761, 9.387, 22.355], [0.351, 7.635, 21.878], [2.877, 0.64, 22.069], [3.194, 9.384, 23.88], [9.46, 9.413, 19.831], [0.103, 0.647, 19.697], [5.36, 4.148, 19.769], [9.205, 0.722, 18.103], [8.443, 5.895, 23.893], [9.596, 0.64, 23.463], [5.604, 0.647, 21.88], [1.757, 2.387, 22.368], [10.37, 9.796, 14.355], [5.632, 9.388, 23.827], [4.24, 2.368, 19.818], [7.009, 5.889, 22.365], [2.82, 2.404, 18.368], [8.124, 4.14, 22.085], [4.243, 5.904, 20.053], [3.194, 5.889, 23.891], [5.349, 7.657, 19.766], [7.012, 9.391, 22.363], [1.522, 2.48, 20.133], [6.703, 7.481, 18.316], [7.957, 9.356, 18.34], [3.469, 2.306, 16.347], [4.342, 7.634, 23.455], [1.756, 5.884, 22.367], [8.446, 9.39, 23.891], [2.772, 5.954, 18.613], [0.383, 5.891, 23.839], [7.009, 2.39, 22.37], [4.208, 9.419, 20.003], [1.289, 3.228, 14.848], [6.754, 9.389, 20.106], [1.458, 7.652, 18.31], [9.487, 5.862, 20.07], [1.545, 0.688, 18.27], [9.173, 7.54, 18.178], [1.462, 4.17, 18.094], [8.445, 2.389, 23.899], [5.632, 5.888, 23.832], [0.385, 2.386, 23.842], [2.873, 4.136, 22.082], [6.75, 2.409, 20.233], [6.33, 8.824, 14.977], [2.764, 6.034, 16.423], [4.037, 0.518, 18.029], [2.986, 7.701, 15.64], [3.841, 0.448, 15.931], [4.454, 4.808, 12.425], [4.212, 4.17, 14.591], [2.958, 2.747, 14.456], [7.45, 9.049, 16.308], [8.253, 1.879, 13.559], [7.255, 8.149, 13.478], [2.932, 0.884, 14.449], [9.773, 1.241, 15.01], [0.666, 5.03, 15.939], [3.82, 2.612, 12.568], [5.137, 5.185, 16.247], [2.827, 9.373, 16.412], [5.382, 10.38, 15.141], [7.858, 3.596, 11.543]]}, "structure_after_r2SCAN": {"cell_angstrom": [10.5, 10.5, 29.0], "elements": "Si Si O O O O O Si O O Si O O O Si O O O Si O O Si Si O O O O Si O O O O Si O Si O Si O Si O O O O O Si O Si Si Si O O Si Si O O O O O O Si O O O O O Si O Si Si O Si O O O O Hf O Hf Hf Hf O O O O O O Hf Hf Hf O O O Hf Hf Hf O O O O O Hf O O O O Hf Hf O O Hf O Hf O O O Hf Hf O O O Hf Hf O O Hf O Hf Hf O Hf O Hf O O O O O O O O O O O O O Ti O O Ti Ti Pb O Ti O O O O Pb Pb O Pb O O O", "tags": "00011101010000001100100100011011000111101101111110000000010110110001011022212212211211211212211211212222111122221212121212111122212211111111222211111111111111111111", "positions_angstrom": [[7.484, 8.54, 6.065], [7.099, 0.85, 6.054], [1.597, 6.34, 5.723], [3.586, 0.143, 11.492], [8.066, 6.178, 11.555], [8.241, 8.789, 10.998], [4.735, 9.194, 8.732], [2.087, 9.98, 11.216], [6.748, 2.186, 5.188], [8.546, 0.994, 11.081], [2.865, 2.581, 6.19], [6.34, 3.605, 7.298], [8.898, 7.745, 6.112], [1.711, 3.65, 5.754], [1.023, 4.974, 6.365], [5.766, 0.5, 6.954], [2.229, 4.775, 12.535], [6.741, 5.602, 19.914], [5.43, 6.338, 5.829], [4.28, 2.982, 5.55], [6.11, 1.44, 11.996], [6.027, 9.98, 8.204], [9.657, 0.68, 7.884], [9.393, 4.907, 9.615], [5.428, 6.012, 7.444], [2.886, 7.628, 7.68], [1.308, 4.886, 7.967], [1.668, 4.445, 11.083], [1.101, 5.82, 10.402], [9.919, 5.189, 6.173], [6.777, 0.026, 9.522], [4.741, 7.463, 14.857], [6.574, 5.019, 8.081], [10.076, 2.051, 8.678], [5.82, 3.424, 5.757], [2.088, 1.638, 9.69], [7.681, 1.974, 12.081], [1.509, 7.458, 14.402], [0.572, 8.508, 13.5], [6.456, 7.503, 5.399], [4.632, 2.042, 9.951], [0.566, 3.21, 10.975], [7.07, 8.876, 7.614], [1.68, 9.044, 12.453], [8.077, 4.858, 10.594], [6.691, 4.872, 9.679], [8.371, 7.669, 12.171], [4.563, 1.452, 11.492], [8.222, 10.178, 10.188], [3.097, 2.569, 7.79], [2.08, 8.963, 5.594], [1.762, 10.338, 6.424], [2.645, 7.499, 6.075], [8.332, 1.097, 7.074], [2.472, 10.2, 7.868], [7.482, 9.965, 5.254], [10.321, 6.966, 8.124], [2.4, 8.902, 10.023], [4.007, 6.961, 5.386], [0.267, 5.652, 9.039], [0.685, 0.411, 11.025], [2.395, 1.121, 5.67], [9.334, 10.059, 9.001], [2.967, 4.058, 10.107], [0.201, 0.15, 6.754], [9.241, 6.435, 7.002], [7.943, 5.784, 7.694], [0.553, 1.811, 10.109], [3.154, 8.936, 8.602], [9.88, 7.631, 12.774], [3.262, 2.646, 9.349], [5.884, 4.93, 5.101], [5.57, 3.924, 21.543], [5.572, 7.424, 21.536], [8.098, 0.43, 21.737], [0.036, 7.449, 19.397], [8.095, 7.429, 21.734], [4.314, 0.424, 23.12], [5.364, 0.404, 19.382], [9.563, 3.926, 23.132], [2.844, 7.421, 21.727], [6.737, 0.502, 17.931], [3.938, 7.44, 17.825], [0.323, 0.437, 21.538], [4.006, 4.06, 17.85], [1.46, 5.624, 19.864], [4.315, 3.922, 23.125], [8.011, 2.165, 18.303], [2.719, 9.188, 18.262], [5.604, 2.176, 23.5], [9.207, 3.93, 17.816], [0.319, 3.924, 21.549], [9.564, 7.427, 23.121], [8.035, 5.659, 18.352], [0.124, 3.907, 19.397], [3.164, 2.17, 23.554], [1.43, 9.201, 19.874], [6.716, 3.897, 17.908], [0.355, 9.179, 23.483], [9.445, 2.18, 19.696], [1.732, 9.175, 22.016], [0.321, 7.423, 21.538], [2.848, 0.427, 21.729], [3.165, 9.172, 23.541], [9.443, 9.196, 19.506], [0.08, 0.434, 19.362], [5.35, 3.932, 19.442], [9.197, 0.501, 17.765], [8.414, 5.682, 23.553], [9.567, 0.428, 23.123], [5.574, 0.434, 21.541], [1.728, 2.174, 22.028], [10.399, 9.658, 14.361], [5.603, 9.175, 23.487], [4.221, 2.161, 19.525], [6.98, 5.677, 22.025], [2.796, 2.205, 18.086], [8.095, 3.927, 21.746], [4.217, 5.704, 19.71], [3.165, 5.677, 23.551], [5.325, 7.442, 19.42], [6.982, 9.179, 22.024], [1.491, 2.265, 19.812], [6.687, 7.26, 17.984], [7.946, 9.143, 18.036], [3.413, 2.109, 16.075], [4.312, 7.422, 23.115], [1.727, 5.671, 22.028], [8.416, 9.178, 23.552], [2.749, 5.732, 18.286], [0.354, 5.679, 23.499], [6.98, 2.178, 22.03], [4.188, 9.193, 19.676], [1.224, 3.026, 14.589], [6.728, 9.167, 19.778], [1.453, 7.443, 17.964], [9.457, 5.648, 19.743], [1.524, 0.485, 17.948], [9.164, 7.319, 17.846], [1.453, 3.965, 17.789], [8.416, 2.177, 23.559], [5.603, 5.676, 23.492], [0.356, 2.174, 23.502], [2.844, 3.923, 21.743], [6.733, 2.195, 19.892], [6.271, 8.675, 14.738], [2.769, 5.786, 16.125], [4.019, 0.33, 17.741], [3.006, 7.503, 15.461], [3.794, 0.276, 15.63], [4.446, 4.769, 12.31], [4.209, 3.98, 14.413], [2.921, 2.598, 14.227], [7.418, 8.861, 16.034], [8.237, 1.879, 13.564], [7.242, 8.043, 13.288], [2.896, 0.732, 14.147], [9.85, 1.15, 14.947], [0.653, 4.916, 15.552], [3.766, 2.552, 12.384], [5.198, 5.001, 16.004], [2.802, 9.221, 16.121], [5.366, 10.258, 14.881], [7.877, 3.508, 11.48]]}, "run_times": ["melt and quench of 2 cells with the learned potential PET-MAD, 64 runs (164 atoms): 3,334 to 6,077 s each on 4 vCPUs (AMD EPYC).", "r²SCAN relaxation, 127 runs (164 atoms): 115 to 1,108 s each on 16 vCPUs (AMD EPYC, Intel Xeon).", "HSE06 single point, 4 runs (164 atoms): 477 to 693 s each on 16 vCPUs (AMD EPYC)."]}